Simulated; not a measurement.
{"formula": "HfFe4As2", "space_group": "P4_2/mnm", "property": "plasma frequency and Fermi velocity", "method": {"name": "r²SCAN", "program": "The DFT code and BoltzTraP2 26.3.1", "known_error": "In our tests on 28 metals, its plasma frequencies missed the measured ones by 13% in the median and were mostly too high, most of all in the magnets Fe and FeSn, at 1.7 and 2.6 times the measured."}, "notes": ["BoltzTraP2 interpolated the bands from 1700 irreducible k-points. The sums over the Fermi surface are at 300 K, without spin–orbit coupling. The plasma frequency is Drude's, unscreened. All electrons are taken to have one mean free path λ, which isn't calculated. Correlations that make electrons heavier are left out.", "These are the figures of the magnetic order that is given, and can change much with that order.", "The remaining notes are on the crystal's structure and ground state.", "r²SCAN puts the magnetic metals Cr, Fe and Co too low in energy beside many of their compounds, so one that has been made can seem unstable, most of all where that element is among its competing phases.", "r²SCAN can give a metal moments that are too large, or that the real one lacks, and can choose the wrong order."], "structure": {"cell": {"a": 7.111, "c": 3.848}, "sites": [["Hf", "2a", 0, 0, 0], ["Fe", "8i", 0.1503, 0.5954, 0], ["As", "4f", 0.2912, 0.2912, 0]], "relaxed_in": "r²SCAN", "starting_structure": "a calculated one, made by putting other elements into a structure from the Materials Project or the Crystallography Open Database and relaxing it with the learned potential PET-OMat"}, "values": {"plasma_frequency_eV": 2.77, "rms_fermi_velocity_1e5_m_per_s": 2.63, "resistivity_times_mean_free_path_1e-16_ohm_m2": 20.0, "lowest_plasma_frequency_eV": 2.4, "highest_plasma_frequency_eV": 3.4, "resistivity_times_mean_free_path_along_best_axis_1e-16_ohm_m2": 14.9, "resistivity_times_mean_free_path_along_worst_axis_1e-16_ohm_m2": 24.1, "spin_polarisation_of_current_percent": 13}, "ground_state": {"method": "r²SCAN", "program": "dft", "energy_above_hull_meV_per_atom": 91, "magnetic_order": "ferromagnetic"}, "notes_on_the_results": {"notes": ["The plasma frequency is 2.40 eV in the ab plane and 3.40 along c, with a root mean square of 2.77.", "The resistivity times λ is 24.1 × 10⁻¹⁶ Ω m² in the ab plane and 14.9 along c, with a harmonic mean of 20.0.", "The mean plasma frequency is 2.08 eV for the majority spin and 1.83 eV for the minority spin, which add in squares. In these sums the two spins have 0.12 and 0.47 states per eV and atom, with root-mean-square velocities of 4.34 and 1.96 × 10⁵ m/s. With one relaxation time, the current's spin polarisation is 13%, in favour of the majority spin."]}, "run_times": {"this_property": ["r²SCAN single point with band energies, 14 runs (14 atoms, 448 k-points, spin-polarised): from 25 s (bands at 340 k-points) to 1.8 min (bands at 320 k-points) on 16 vCPUs, summing to 9.8 min.", "BoltzTraP2, band interpolation and Boltzmann transport, 5 runs (14 atoms): from 6 s (17 bands, 54 irreducible k-points) to 25 s (16 bands, 1,700 irreducible k-points) on 4 vCPUs (AMD EPYC), summing to 54 s.", "Together these used 2.7 vCPU-hours."]}}